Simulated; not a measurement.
{"formula": "AgSbTe2", "space_group": "R-3m", "property": "surface energy and work function", "of": {"face": "(0 0 0 1)", "termination": "half a plane of Ag, with Te at 1.64 Å beneath it as cut"}, "method": {"name": "r²SCAN+rVV10 on a slab", "program": "dft", "known_error": "In our r²SCAN tests, work functions were 0.2 eV too low on average and up to 0.7 (37 faces of 16 crystals), and five elements' mean surface energies within 21% of measurement; compounds' are untested."}, "notes": ["The surface stress is rough: in our test on one face of a metal, it went from 0.8 to 1.9 N/m with the mesh and the thickness.", "The cut leaves half of one plane on each side, and a face that ends in a whole plane can have very different values.", "The cut breaks 18.6 Ag–Te (2.98 Å) bonds per nm², for the two new faces together.", "The slab is bare and stoichiometric. A learned potential (PET-OMat) chose its cut and starting positions, from which r²SCAN+rVV10 relaxed it, with its middle held. A reconstruction may have been missed, and no other thickness was tried.", "The values leave out spin–orbit coupling.", "The remaining notes are on the crystal's structure and ground state.", "r²SCAN+rVV10 puts Cu's and Ag's filled d levels too high, so such a compound's gap is typically 0.6 to 1.1 eV too narrow, and can close."], "caution": "Some of these results are doubtful; see the notes after them.", "values": {"surface_energy_J_per_m2": 0.5, "work_function_eV": null, "tensile_surface_stress_averaged_over_directions_N_per_m": -0.9, "outer_atoms_move_out_from_slab_middle_A": {"Ag": -1.22}}, "structure": {"cell": {"a": 4.314, "c": 20.698}, "sites": [["Ag", "3a", 0, 0, 0], ["Sb", "3b", 0, 0, 0.5], ["Te", "6c", 0, 0, 0.2541]], "relaxed_in": "r²SCAN+rVV10", "starting_structure": "a calculated one from the Materials Project", "slab": {"atoms": 16, "thickness_A": 13.8, "surface_cell": {"a": 4.31, "b": 7.47, "gamma": 90.0}}}, "ground_state": {"method": "r²SCAN+rVV10", "program": "dft", "energy_above_hull_meV_per_atom": 11, "magnetic_order": "none"}, "notes_on_the_results": {"notes": ["The crystal has next to no gap, but the slab has one of 0.46 eV, and its Fermi level is taken at the middle of that. So its levels are unreliable, and aren't given as values.", "Relaxing forms new Ag–Sb bonds of 3.26 Å.", "It moves Ag atoms by up to 1.2 Å, so the values are of a face that has rearranged, and may no longer end as it was cut."]}, "run_times": {"this_property": ["The learned potential PET-OMat, first guess at the structure, which DFT may not use (4 atoms): 11 s on 4 vCPUs (AMD EPYC).", "The learned potential PET-OMat, screening and relaxations of candidate slabs, 3 runs (at most 112 atoms): from 28 s (1 face) to 2.7 min (13 faces) on 16 vCPUs, summing to 4.4 min.", "r²SCAN+rVV10 relaxation in a fixed cell, 4 runs (cell with vacuum): from 24 s (16 atoms, 45 k-points, 7 steps) to 84 s (32 atoms, 25 k-points, 9 steps) on 16 vCPUs (AMD EPYC), summing to 3.3 min.", "r²SCAN+rVV10 single point, 7 runs: from 27 s (20 atoms, 91 k-points, cell with vacuum) to 76 s (32 atoms, 56 k-points, cell with vacuum) on 16 vCPUs (AMD EPYC), summing to 5.1 min.", "r²SCAN+rVV10 single point (4 atoms, 2,002 k-points): 60 s on 4 vCPUs (AMD EPYC).", "r²SCAN+rVV10 single point with band energies, 2 runs (cell with vacuum): 35 s (16 atoms, 104 k-points, bands at 26 k-points) and 76 s (32 atoms, 52 k-points, bands at 21 k-points) on 16 vCPUs (AMD EPYC).", "Together these used 4.0 vCPU-hours.", "These runs were for 4 cuts of its faces together."]}}